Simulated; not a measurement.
{"formula": "Ho2RhSi3", "space_group": "P6_3/mmc", "property": "Bader charges", "method": {"name": "r²SCAN, with Bader's analysis of the density", "program": "our DFT code", "known_error": "In our tests on ten compounds of lanthanides with 4f in the core, our DFT code's charge on the lanthanide was 0.03 to 0.08 e higher than VASP's, and no other element's differed by more."}, "notes": ["Sites are numbered by element in the order of the structure's list, and are given only where an element's atoms differ by 0.05 e or more.", "A Bader charge is not an oxidation state: in a salt it's usually smaller, and in an alloy it also counts how the atoms share the space.", "Our own script averages the atoms' charges, and gives any maximum of the density on a bond between two like atoms of a non-metal or metalloid to those atoms.", "Electrons between the atoms, as in an electride, count as an atom's unless the density has a maximum there.", "The remaining notes are on the crystal's structure and ground state.", "A measured crystal that otherwise matches it is reported with a distortion to a lower symmetry, which the calculated one lacks.", "The crystal's relaxation began in space group P-62c with 24 atoms in the primitive cell, and ended within 0.03 Å of the higher symmetry of space group P6_3/mmc.", "Ho is calculated as trivalent, with its 4f electrons held in the core, so their moment and levels are left out. Its PAW file is pslibrary's, regenerated with an added f projector that was set by agreement with VASP."], "values": {"mean_charges_e": {"Ho": 1.63, "Rh": -1.47, "Si": -0.6}, "charges_of_unlike_sites_e": {"Ho1": 1.55, "Ho2": 1.66}, "mean_basin_volumes_Å3": {"Ho": 15.8, "Rh": 22.6, "Si": 19.2}}, "structure": {"cell": {"a": 8.115, "c": 7.847}, "sites": [["Ho", "2b", 0, 0, 0.25], ["Ho", "6h", 0.4921, 0.9842, 0.25], ["Rh", "4f", "1/3", "2/3", 0.5311], ["Si", "12k", 0.167, 0.334, 0.5003]], "relaxed_in": "r²SCAN", "starting_structure": "a measured one from the Crystallography Open Database"}, "ground_state": {"method": "r²SCAN", "program": "our DFT code", "energy_above_hull_meV_per_atom": 0, "magnetic_order_without_4f_moments": "none"}, "run_times": {"this_property": ["Our DFT code, r²SCAN single point with Bader charges (24 atoms, 252 k-points): 25 s on 16 vCPUs (AMD EPYC)."]}}